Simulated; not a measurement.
{"material": "amorphous SiO₂/largely crystalline HfO₂ with an oxide layer of 75% B and 25% P", "family": "dipole layers between amorphous silica and largely crystalline hafnia", "design": {"dopant": "P", "codopant": "B", "share": 75}, "added_cations_1e14_per_cm2": {"B": 5.44, "P": 1.81}, "method": "Learned potentials made this structure. NEP89 quenched the two films, and PET-MAD relaxed them, and then, with every mass set to 25 u, melted the middle of the stack at 5000 K, held it at 3200 K for 4.5 ps, cooled it to 1400 K in 9 ps and then to 100 K, and relaxed it. r²SCAN at 500 eV (PAW, Γ point, dipole correction) then relaxed it for up to 12 steps, towards 0.12 eV/Å. Atoms tagged 0 stayed where the potentials put them, and those tagged 2 moved as one body. The undoped stacks' and crystalline oxides' values were calculated beforehand in the DFT code, with the same PAW files. A threshold shift is the vacuum step of a blank, which is the same stack with a layer of HfO₂, less this stack's. In trials with P alone, no chain of bonds joined the silica to the hafnia in 3 of 16 cells. The shift of such a cell is that of two separate faces with the oxide between them, and not of a bonded gate stack.", "check_against_measurements": "This method missed its check: for six elements, differences between mean shifts were 0.32 V off, where 0.25 was allowed and predicting no change gives 0.44. That supports a large change's direction, and not its size. The other quantities are unchecked. No measured shift was compared for B. No measured shift was compared for P.", "limits": "There is no silicon channel, gate metal or fixed charge, and the layer was put at the interface by hand. The potentials have no explicit long-range electrostatics. PET-MAD's energies favour large dipoles more than r²SCAN's do, so it probably exaggerates differences between layers. The slab's free faces can set its gap. The melt's height is fixed by an assumed volume for each oxide, which the added thickness mostly repeats.", "note": "This is one small glass. Its step scatters from glass to glass by 0.6 to 1.2 V, depending on the layer, so only the mean of many is a prediction. A state's shares are as the DFT code divides it among the atoms, and another division would give other shares.", "zero_of_the_shifts": "The blank only adds HfO₂ to HfO₂, which should shift nothing, yet its vacuum step lies 0.26 ± 0.05 V from that of the stack with no layer, for an unknown cause. So the zero of these shifts is unsure by about that much, and those from the blank were mostly more negative than the measured ones.", "threshold_shift_of_all_cells_V": {"mean": -0.31, "standard_error": 0.099, "cells": 124, "mean_from_the_stack_with_no_layer": -0.061}, "left_out_of_the_mean_because": "the gap was under 0.2 eV", "r2SCAN": {"vacuum_step_hafnia_less_silica_eV": -3.732, "slab_gap_eV": 0.053, "highest_filled_state_shares": {"Si": 0.06, "O": 0.94, "Hf": 0.0, "B": 0.0, "P": 0.0}, "lowest_empty_state_shares": {"Si": 0.0, "O": 0.47, "Hf": 0.53, "B": 0.0, "P": 0.0}, "threshold_shift_V": 1.819, "largest_force_left_eV_per_angstrom": 0.307, "dopants": {"B": {"effective_coordination_number": 2.78, "oxygen_bond_angstrom": 1.351, "share_of_its_oxygens_on_Si": 0.31, "share_of_its_oxygens_on_Hf": 0.69}, "P": {"effective_coordination_number": 3.97, "oxygen_bond_angstrom": 1.537, "share_of_its_oxygens_on_Si": 0.25, "share_of_its_oxygens_on_Hf": 0.5}}, "Si_O_Si_bridges": 40, "oxygens_on_one_Si": 16, "O_O_bonds": 0}, "structure_from_the_learned_potentials": {"cell_angstrom": [10.5, 10.5, 29.0], "elements": "Si Si O O O O Si Si O Si Si Si O O Si O O O O O Si Si Si O Si Si O O Si Si O Si O O O O O Si Si O O O O O O O O O O O Si O Si O O O Si O O O Si O O O O O O O O Si Si O O O O O O O O Hf Hf O Hf Hf O O Hf O O Hf Hf O O O Hf O O O O O O O Hf O O Hf Hf Hf Hf O O Hf Hf O O O Hf Hf O O O O O O Hf O O Hf Hf O O O O Hf O O Hf O O O Hf O Hf O O O O O O O O B O B B P P O B B B O O O O O", "tags": "0101000101110111110101010110000011101111000110111011010110100001100110101222221122222221122112121212111111122221122122211121221212122111112211111111111111111111111111", "positions_angstrom": [[0.085, 1.847, 6.298], [1.103, 8.194, 9.336], [5.733, 1.923, 8.96], [1.629, 3.56, 10.554], [9.48, 2.924, 5.667], [9.494, 8.159, 6.238], [8.336, 3.964, 6.294], [8.808, 7.367, 15.956], [6.788, 7.422, 6.008], [3.079, 3.891, 11.137], [6.94, 0.893, 8.572], [5.287, 0.215, 12.395], [6.843, 3.628, 5.719], [8.939, 7.957, 17.443], [3.451, 8.913, 10.978], [7.23, 6.727, 15.845], [3.651, 7.91, 12.255], [9.222, 8.46, 14.866], [8.656, 5.58, 6.189], [4.177, 5.999, 13.885], [0.212, 9.227, 6.589], [0.35, 2.937, 11.3], [4.4, 2.756, 8.565], [9.703, 3.388, 10.24], [8.275, 7.118, 6.67], [8.736, 7.159, 9.779], [1.868, 9.013, 10.559], [4.267, 8.167, 5.227], [3.259, 9.254, 5.977], [3.869, 7.798, 8.345], [1.657, 8.867, 5.866], [5.261, 3.991, 5.98], [10.312, 10.272, 13.211], [8.098, 5.835, 10.502], [2.027, 2.026, 14.744], [4.216, 2.88, 5.355], [3.966, 10.36, 11.526], [7.572, 9.747, 10.983], [4.284, 6.443, 12.277], [4.02, 3.359, 9.993], [1.594, 2.156, 5.749], [10.28, 0.24, 6.102], [2.362, 7.375, 8.773], [4.427, 8.249, 9.825], [4.084, 5.58, 16.294], [8.092, 7.309, 8.29], [8.353, 1.502, 9.142], [6.95, 0.468, 7.055], [6.787, 10.155, 9.659], [3.715, 9.208, 7.547], [7.17, 5.408, 11.747], [8.31, 8.342, 10.78], [5.203, 6.975, 5.906], [5.829, 6.336, 11.871], [8.313, 3.641, 7.874], [7.951, 5.482, 13.162], [9.645, 10.03, 14.674], [0.012, 2.103, 7.9], [10.379, 7.194, 9.766], [4.516, 6.73, 7.345], [3.172, 1.799, 6.026], [5.078, 5.465, 5.28], [3.427, 1.845, 7.637], [0.298, 1.334, 11.508], [0.584, 3.486, 12.88], [3.462, 0.288, 5.469], [4.916, 3.97, 7.592], [6.436, 9.604, 12.146], [8.681, 0.284, 11.561], [9.313, 2.744, 8.768], [1.984, 3.25, 13.725], [0.502, 9.185, 8.208], [0.709, 2.635, 19.843], [4.258, 4.335, 21.961], [1.782, 2.579, 23.718], [4.591, 6.084, 23.772], [9.841, 2.577, 23.773], [1.782, 6.082, 23.719], [9.554, 5.97, 15.611], [1.864, 7.693, 19.566], [3.148, 9.581, 22.245], [7.031, 9.583, 23.717], [5.736, 7.83, 23.347], [0.484, 4.326, 23.348], [4.258, 0.832, 21.962], [1.73, 7.832, 21.76], [0.483, 7.828, 23.347], [5.612, 0.185, 19.292], [9.114, 4.784, 18.417], [0.487, 0.827, 23.348], [8.399, 9.58, 22.245], [0.23, 10.467, 15.773], [2.284, 6.999, 15.273], [9.511, 0.829, 21.96], [1.843, 0.964, 16.421], [6.981, 7.828, 21.76], [1.808, 0.251, 18.505], [1.782, 9.58, 23.718], [3.519, 9.299, 20.026], [7.032, 6.083, 23.72], [5.872, 1.691, 11.987], [5.234, 2.46, 16.096], [7.496, 1.047, 19.247], [6.965, 4.121, 16.602], [9.295, 0.579, 18.719], [5.7, 8.86, 20.168], [7.443, 4.571, 19.532], [3.147, 6.084, 22.246], [5.733, 0.83, 23.348], [4.59, 9.58, 23.772], [7.028, 2.58, 23.717], [5.669, 6.704, 17.162], [9.063, 7.974, 19.378], [9.841, 6.078, 23.77], [1.731, 4.331, 21.762], [8.14, 2.667, 20.15], [8.398, 2.578, 22.246], [8.398, 6.078, 22.245], [4.588, 2.584, 23.773], [7.819, 9.533, 20.144], [0.323, 2.288, 17.026], [0.226, 9.034, 19.881], [9.508, 4.326, 21.962], [8.149, 6.325, 20.205], [3.148, 2.583, 22.245], [6.98, 0.83, 21.761], [6.233, 7.958, 18.645], [5.733, 4.332, 23.349], [8.093, 4.82, 14.97], [6.978, 4.332, 21.762], [5.935, 5.45, 18.638], [1.731, 0.833, 21.76], [9.509, 7.829, 21.958], [6.555, 1.26, 14.911], [7.284, 1.589, 17.022], [2.82, 6.024, 20.047], [3.702, 0.933, 18.943], [3.475, 2.47, 20.198], [4.259, 7.832, 21.959], [9.841, 9.578, 23.772], [0.383, 0.706, 19.812], [0.982, 4.813, 18.02], [2.144, 3.791, 19.263], [2.047, 7.69, 17.573], [0.081, 6.541, 19.284], [9.264, 3.181, 15.287], [2.842, 2.468, 17.803], [6.652, 3.867, 11.586], [2.604, 9.271, 15.9], [3.192, 3.195, 12.626], [2.275, 4.605, 14.697], [6.479, 2.827, 12.436], [3.357, 5.463, 11.404], [9.924, 0.438, 12.08], [2.262, 7.964, 16.297], [3.208, 5.768, 15.07], [6.297, 2.829, 17.109], [6.896, 2.91, 13.785], [10.358, 5.337, 18.544], [10.023, 2.75, 16.196], [3.899, 9.47, 16.467], [3.982, 0.25, 16.932], [5.124, 0.284, 14.02], [4.718, 8.422, 16.558], [6.046, 2.856, 18.622], [8.231, 0.329, 14.742]]}, "structure_after_r2SCAN": {"cell_angstrom": [10.5, 10.5, 29.0], "elements": "Si Si O O O O Si Si O Si Si Si O O Si O O O O O Si Si Si O Si Si O O Si Si O Si O O O O O Si Si O O O O O O O O O O O Si O Si O O O Si O O O Si O O O O O O O O Si Si O O O O O O O O Hf Hf O Hf Hf O O Hf O O Hf Hf O O O Hf O O O O O O O Hf O O Hf Hf Hf Hf O O Hf Hf O O O Hf Hf O O O O O O Hf O O Hf Hf O O O O Hf O O Hf O O O Hf O Hf O O O O O O O O B O B B P P O B B B O O O O O", "tags": "0101000101110111110101010110000011101111000110111011010110100001100110101222221122222221122112121212111111122221122122211121221212122111112211111111111111111111111111", "positions_angstrom": [[0.085, 1.847, 6.298], [1.08, 8.173, 9.316], [5.733, 1.923, 8.96], [1.635, 3.317, 10.443], [9.48, 2.924, 5.667], [9.494, 8.159, 6.238], [8.336, 3.964, 6.294], [8.31, 7.453, 15.858], [6.788, 7.422, 6.008], [2.999, 3.845, 11.072], [6.964, 0.929, 8.475], [5.21, 0.079, 12.37], [6.843, 3.628, 5.719], [8.188, 8.056, 17.361], [3.393, 8.91, 10.935], [6.805, 6.687, 15.632], [3.592, 7.901, 12.214], [8.704, 8.569, 14.794], [8.656, 5.58, 6.189], [3.982, 5.956, 13.811], [0.212, 9.227, 6.589], [0.299, 2.87, 11.21], [4.4, 2.756, 8.565], [9.684, 3.448, 10.214], [8.275, 7.118, 6.67], [8.725, 7.15, 9.761], [1.814, 9.002, 10.55], [4.267, 8.167, 5.227], [3.259, 9.254, 5.977], [3.869, 7.798, 8.345], [1.657, 8.867, 5.866], [5.261, 3.991, 5.98], [10.139, 10.201, 13.164], [8.032, 5.838, 10.465], [1.766, 2.025, 14.608], [4.216, 2.88, 5.355], [3.899, 10.378, 11.468], [7.509, 9.728, 10.874], [4.122, 6.392, 12.187], [4.063, 3.39, 10.013], [1.594, 2.156, 5.749], [10.28, 0.24, 6.102], [2.362, 7.375, 8.773], [4.411, 8.246, 9.832], [3.73, 5.637, 16.223], [8.092, 7.309, 8.29], [8.345, 1.531, 9.195], [7.044, 0.57, 6.982], [6.763, 10.149, 9.555], [3.715, 9.208, 7.547], [7.076, 5.378, 11.66], [8.315, 8.35, 10.749], [5.203, 6.975, 5.906], [5.651, 6.175, 11.77], [8.313, 3.641, 7.874], [7.8, 5.544, 13.099], [9.364, 10.046, 14.574], [0.012, 2.103, 7.9], [10.37, 7.162, 9.762], [4.516, 6.73, 7.345], [3.172, 1.799, 6.026], [5.078, 5.465, 5.28], [3.427, 1.845, 7.637], [0.185, 1.287, 11.499], [0.491, 3.526, 12.727], [3.462, 0.288, 5.469], [4.916, 3.97, 7.592], [6.355, 9.519, 12.033], [8.533, 0.299, 11.545], [9.313, 2.744, 8.768], [1.836, 3.266, 13.61], [0.502, 9.185, 8.208], [0.35, 2.784, 19.576], [3.789, 4.429, 21.775], [1.312, 2.673, 23.533], [4.121, 6.178, 23.587], [9.371, 2.671, 23.587], [1.312, 6.176, 23.534], [9.204, 6.133, 15.652], [1.554, 7.856, 19.327], [2.678, 9.675, 22.06], [6.561, 9.677, 23.531], [5.266, 7.924, 23.161], [0.014, 4.421, 23.162], [3.788, 0.926, 21.776], [1.261, 7.926, 21.574], [0.014, 7.922, 23.161], [5.203, 0.217, 19.133], [8.85, 4.887, 18.198], [0.017, 0.922, 23.163], [7.929, 9.674, 22.06], [-0.048, 10.332, 15.727], [2.037, 7.046, 15.059], [9.041, 0.923, 21.775], [1.548, 0.906, 16.215], [6.511, 7.922, 21.574], [1.548, 0.425, 18.318], [1.312, 9.674, 23.533], [3.036, 9.395, 19.918], [6.563, 6.177, 23.534], [5.925, 1.616, 12.38], [4.982, 2.547, 15.763], [7.09, 1.046, 19.06], [6.869, 3.935, 16.572], [8.924, 0.622, 18.616], [5.165, 8.954, 20.076], [7.19, 4.658, 19.247], [2.677, 6.178, 22.06], [5.264, 0.924, 23.162], [4.12, 9.674, 23.587], [6.559, 2.674, 23.532], [5.271, 6.798, 16.954], [8.743, 8.1, 19.24], [9.372, 6.172, 23.585], [1.261, 4.425, 21.577], [7.66, 2.73, 19.929], [7.928, 2.672, 22.061], [7.928, 6.173, 22.06], [4.118, 2.678, 23.588], [7.361, 9.548, 19.941], [0.044, 2.214, 16.89], [-0.08, 9.16, 19.673], [9.039, 4.42, 21.776], [7.808, 6.422, 20.002], [2.678, 2.677, 22.06], [6.511, 0.924, 21.576], [5.264, 7.867, 18.63], [5.263, 4.426, 23.163], [7.859, 4.846, 14.891], [6.508, 4.426, 21.577], [5.713, 5.441, 18.305], [1.261, 0.927, 21.575], [9.039, 7.924, 21.773], [6.32, 1.301, 14.665], [6.835, 1.44, 16.897], [2.395, 6.13, 19.856], [3.44, 1.209, 18.667], [3.036, 2.592, 20.035], [3.79, 7.926, 21.773], [9.371, 9.672, 23.586], [0.079, 0.85, 19.588], [0.685, 4.933, 17.712], [1.808, 3.935, 19.01], [1.872, 7.843, 17.341], [-0.246, 6.738, 18.874], [9.309, 3.445, 15.104], [2.586, 2.675, 17.57], [6.66, 3.78, 11.512], [2.39, 9.341, 15.587], [3.114, 3.204, 12.601], [2.02, 4.618, 14.598], [6.5, 2.889, 12.488], [3.124, 5.446, 11.351], [9.78, 0.408, 12.039], [2.046, 8.055, 16.04], [2.936, 5.789, 14.933], [5.945, 2.758, 16.91], [6.857, 3.132, 13.817], [10.066, 5.496, 18.206], [9.907, 2.886, 16.059], [3.695, 9.588, 16.145], [3.685, 0.339, 16.703], [4.984, 0.04, 13.986], [4.552, 8.57, 16.192], [5.446, 2.759, 18.359], [8.09, 0.552, 14.597]]}, "run_times": ["melt and quench of 2 cells with the learned potential PET-MAD, 64 runs (166 atoms): 1,981 to 5,864 s each on 4 vCPUs (AMD EPYC, Intel Xeon).", "r²SCAN relaxation, 127 runs (166 atoms): 99 to 917 s each on 16 vCPUs (AMD EPYC, Intel Xeon).", "HSE06 single point, 4 runs (166 atoms): 399 to 1,049 s each on 16 vCPUs (AMD EPYC, Intel Xeon)."]}